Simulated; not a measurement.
{"formula": "Cs2US3", "space_group": "C2/m", "property": "band gap", "method": {"name": "HSE06, without phonons or spin–orbit coupling", "program": "dft", "known_error": "We have no test on such magnets, and in our tests on four magnetic dioxides of actinides HSE06 missed the measured gap by 0.3 eV on average."}, "notes": ["Whether the gap is direct is judged in the zone of the magnetic cell, which is twice as large as the crystal's primitive cell and folds its bands.", "Spin–orbit coupling, which is left out, splits a partly filled f shell, and may change this gap markedly.", "The remaining notes are on the crystal's structure and ground state.", "A partly filled 5f shell has several states in r²SCAN, and a calculation can end in one that is up to 0.1 eV per atom above the lowest, with another gap and another ranking of the magnetic orders.", "The ground state's moments on uranium are the spins alone, without the orbital moments that spin–orbit coupling brings. The real moments on uranium, and their order, may be quite different, or they may vanish.", "r²SCAN puts the filled 5f levels of uranium too high and the empty ones too low, so the real gap may be much wider than r²SCAN's.", "r²SCAN+rVV10 can choose the wrong magnetic order, or give one to a crystal that really has none."], "structure": {"cell": {"a": 7.529, "b": 12.899, "c": 8.424, "beta": 107.53}, "sites": [["Cs", "2a", 0, 0, 0], ["Cs", "2d", 0, 0.5, 0.5], ["Cs", "4g", 0, 0.3523, 0], ["U", "4h", 0, 0.1685, 0.5], ["S", "4i", 0.1668, 0, 0.6846], ["S", "8j", 0.2382, 0.2002, 0.3056]], "relaxed_in": "r²SCAN+rVV10", "starting_structure": "a guess, made by putting other elements into another crystal's structure, and relaxing or resizing it with learned potentials"}, "values": {"band_gap_eV": 2.54, "gap_type": "indirect", "least_direct_gap_eV": 2.58, "band_gap_with_spin_orbit_eV": null}, "ground_state": {"method": "r²SCAN+rVV10", "program": "dft", "energy_above_hull_meV_per_atom": 0, "band_gap_eV": 0.69, "band_gap_with_spin_orbit_eV": 0.54, "magnetic_order": "antiferromagnetic"}, "notes_on_the_results": {"notes": ["HSE06 with spin–orbit coupling isn't set up here for magnets. The change that the coupling makes in r²SCAN+rVV10 would leave a gap of 2.38 eV, but what it does to this partly filled shell there needn't hold in HSE06."]}, "run_times": {"this_property": ["HSE06 single point with band energies, 2 runs (24 atoms, 12 k-points, bands at 8 k-points, spin-polarised): 19 to 21 min each on 32 vCPUs (Intel Xeon).", "PBEsol+U single point, 2 runs (24 atoms, 4 k-points, spin-polarised): 28 s to 3.8 min each on 4 vCPUs (Intel Xeon).", "PBEsol+U search for the lowest filling of the orbitals (24 atoms, 4 k-points, spin-polarised, light settings): 11 min on 4 vCPUs (Intel Xeon).", "Together these used 22 vCPU-hours."]}}